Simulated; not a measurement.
{"formula": "YAg3Se3", "space_group": "R-3", "property": "Seebeck coefficient against doping and temperature", "of": {"carriers": "holes"}, "method": {"name": "Boltzmann equation at a constant relaxation time, on HSE06's bands with spin–orbit coupling, as our own script fitted them to its levels and r²SCAN's", "program": "The DFT code and BoltzTraP2 26.3.1", "known_error": "In our only tests with gaps over 1 eV in r²SCAN, on three oxides and TiCoSb, whose gaps reach 2.2 eV, it fell short of all 14 measured coefficients, typically by a third."}, "notes": ["BoltzTraP2 interpolated the bands from 139 k-points that symmetry leaves distinct, and misses further points near the edges by about 1 meV.", "Each mass is that of one parabolic band with as many holes and the same conductivity or Seebeck coefficient.", "The values without an axis are for grains of all orientations side by side.", "While one sign of carrier conducts, the coefficient depends on how the relaxation time changes with energy, and not on its length. The second set of values has scattering in proportion to the density of states, which in doped crystals missed measurements by more, nearly always falling short, and sometimes had the wrong sign.", "The highest power factor is sought among the dopings of 10¹⁷ to 10²¹ per cm³ that give the coefficient the carriers' own sign, and leave the Fermi level within 0.5 eV of the gap.", "Doping only moves the Fermi level in the static crystal's bands, which is crude at 10²¹ per cm³. Phonon drag and polarons are left out, and whether the crystal can be so doped or so heated isn't calculated.", "The remaining notes are on the crystal's structure and ground state.", "r²SCAN puts Cu's and Ag's filled d levels too high, so such a compound's gap is typically 0.6 to 1.1 eV too narrow, and can close."], "caution": "Some of these results are doubtful; see the notes after them.", "values": {"net_doping_per_cm3": [1e+18, 1e+19, 1e+20, 1e+21], "seebeck_coefficient_microvolt_per_K": {"300 K": [478, 298, 173, 48], "600 K": [636, 440, 254, 89], "900 K": [694, 496, 301, 120]}, "seebeck_coefficient_with_scattering_by_density_of_states_microvolt_per_K": {"300 K": [340, 154, 45, 22], "600 K": [498, 304, 142, 44], "900 K": [584, 388, 206, 63]}, "seebeck_coefficient_by_axis_microvolt_per_K": {"a": {"300 K": [437, 255, 142, 56], "600 K": [616, 421, 246, 100], "900 K": [692, 495, 304, 130]}, "c": {"300 K": [578, 388, 207, 40], "600 K": [660, 462, 263, 78], "900 K": [695, 497, 299, 108]}}, "conductivity_over_relaxation_time_1e18_per_ohm_m_s": {"300 K": [0.044, 0.41, 3.3, 30], "600 K": [0.033, 0.33, 3.1, 28], "900 K": [0.029, 0.29, 2.9, 25]}, "conductivity_over_relaxation_time_by_axis_1e18_per_ohm_m_s": {"a": {"300 K": [0.047, 0.42, 2.6, 22], "600 K": [0.026, 0.26, 2.3, 21], "900 K": [0.022, 0.22, 2.2, 20]}, "c": {"300 K": [0.038, 0.4, 4.7, 46], "600 K": [0.046, 0.46, 4.7, 42], "900 K": [0.043, 0.43, 4.3, 37]}}, "undoped_seebeck_coefficient_microvolt_per_K": {"900 K": -534}, "undoped_seebeck_coefficient_with_scattering_by_density_of_states_microvolt_per_K": {"900 K": -831}, "undoped_seebeck_coefficient_by_axis_microvolt_per_K": {"a": {"900 K": -551}, "c": {"900 K": -516}}, "undoped_conductivity_over_relaxation_time_1e18_per_ohm_m_s": {"900 K": 0.00049}, "undoped_conductivity_over_relaxation_time_by_axis_1e18_per_ohm_m_s": {"a": {"900 K": 0.00039}, "c": {"900 K": 0.00067}}, "undoped_carriers_of_each_sign_per_cm3": {"900 K": 3000000000000000.0}, "fermi_level_below_the_valence_band_top_eV": {"300 K": [-0.06, 0.0, 0.07, 0.25], "600 K": [-0.22, -0.1, 0.03, 0.23], "900 K": [-0.4, -0.22, -0.04, 0.21]}, "conductivity_mass_in_electron_masses": {"300 K": [0.64, 0.69, 0.86, 0.94], "600 K": [0.86, 0.87, 0.9, 1.0], "900 K": [0.96, 0.96, 0.98, 1.1]}, "seebeck_mass_in_electron_masses": {"300 K": [0.88, 1.0, 1.6, 1.6], "600 K": [1.5, 1.5, 1.6, 1.6], "900 K": [1.6, 1.6, 1.6, 1.5]}, "highest_power_factor_over_relaxation_time_1e10_W_per_m_K2_s": {"300 K": 11, "600 K": 27, "900 K": 40}, "doping_at_that_power_factor_per_cm3": {"300 K": 2e+20, "600 K": 4e+20, "900 K": 5e+20}, "seebeck_coefficient_at_that_power_factor_microvolt_per_K": {"300 K": 126, "600 K": 151, "900 K": 166}, "gap_of_these_bands_eV": 1.49}, "structure": {"cell": {"a": 7.428, "c": 20.913}, "sites": [["Ag", "18f", 0.0033, 0.3425, 0.3713], ["Y", "6c", 0, 0, 0.1664], ["Se", "18f", 0.001, 0.6628, 0.4274]], "relaxed_in": "r²SCAN", "starting_structure": "a calculated one from the Alexandria database"}, "ground_state": {"method": "r²SCAN", "program": "dft", "energy_above_hull_meV_per_atom": 24, "magnetic_order": "none"}, "notes_on_the_results": {"notes": ["The bands are r²SCAN's, corrected by a fit to HSE06's own levels at 34 k-points. Near the edges the fit misses a point that is left out of it by about 5 meV, on average.", "The bands have a gap of 1.49 eV, against a gap of 1.03 eV in r²SCAN with spin–orbit coupling.", "Within 0.3 eV of their top, the valence bands have maxima at Γ (one valley) and at Γ (one valley, 0.14 eV lower).", "The undoped values hang on the gap, and the coefficient above all on the assumption that electrons and holes have the same relaxation time. At 900 K they hold only for a perfect crystal, since a real one's defects can outnumber so few carriers. At 900 K the coefficient can be tens of μV/K off, since the sums count no state over 18 kT from the Fermi level. At 300 and 600 K the gap is too wide for the sums to give them."]}, "run_times": {"this_property": ["r²SCAN+SOC single point with band energies, 6 runs (14 atoms, 3×3×3 k-mesh): from 11 s (bands at 18 k-points) to 72 s (bands at 53 k-points) on 16 vCPUs, summing to 3.0 min.", "Gaussian-process model of a hybrid's correction to the bands, 3 runs: 1 to 2 s each on 4 vCPUs (Intel Xeon), summing to 4 s.", "HSE06+SOC single point with band energies, 5 runs (14 atoms, 16 k-points, bands at 6 k-points, light settings): 2.2 to 3.8 min each on 32 vCPUs (Intel Xeon), summing to 14 min.", "BoltzTraP2, band interpolation and Boltzmann transport (14 atoms, 7 bands, 139 irreducible k-points): 11 s on 4 vCPUs (Intel Xeon).", "BoltzTraP2, band interpolation and search for valleys (14 atoms, 7 bands, 139 irreducible k-points): 6 s on 4 vCPUs (Intel Xeon).", "Together these used 8.1 vCPU-hours."]}}